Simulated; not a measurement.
{"formula": "Cr2GeN", "space_group": "R-3m", "property": "Bader charges", "method": {"name": "r²SCAN, with Bader's analysis of the density", "program": "our DFT code", "known_error": "In our tests on over 100 crystals, our DFT code's and VASP's mean charges of an element differed by 0.01 e in the median, and by about 0.3 e at most, in perchlorates, where our DFT code's match a calculation with all the electrons."}, "notes": ["A Bader charge is not an oxidation state: in a salt it's usually smaller, and in an alloy it also counts how the atoms share the space.", "Our own script averages the atoms' charges, and gives any maximum of the density on a bond between two like atoms of a non-metal or metalloid to those atoms.", "Electrons between the atoms, as in an electride, count as an atom's unless the density has a maximum there.", "The remaining notes are on the crystal's structure and ground state.", "r²SCAN can give a metal moments that are too large, or that the real one lacks, and can choose the wrong order."], "caution": "The crystal's structure or ground state is in some doubt; see the notes after the results.", "structure": {"cell": {"a": 2.949, "c": 19.031}, "sites": [["Cr", "6c", 0, 0, 0.2259], ["Ge", "3a", 0, 0, 0], ["N", "3b", 0, 0, 0.5]], "relaxed_in": "r²SCAN", "starting_structure": "a calculated one from the Alexandria database"}, "values": {"mean_charges_e": {"Cr": 1.14, "Ge": -0.65, "N": -1.62}, "mean_basin_volumes_Å3": {"Cr": 9.6, "Ge": 18.4, "N": 10.1}}, "ground_state": {"method": "r²SCAN", "program": "our DFT code", "energy_above_hull_meV_per_atom": 89, "magnetic_order": "antiferromagnetic"}, "notes_on_the_results": {"notes": ["The remaining notes are on the crystal's structure and ground state.", "In its magnetic order, a distortion strains the crystal by up to 2.3% and shifts atoms by up to 0.02 Å, which is averaged out in the structure that is given."]}, "run_times": {"this_property": ["Our DFT code, r²SCAN single point with Bader charges (16 atoms, 490 k-points, spin-polarised): 68 s on 16 vCPUs (AMD EPYC)."]}}